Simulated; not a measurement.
{"material": "amorphous Cu₄₆Zr₄₆Al₈", "nominal_atomic_percent": {"Al": 8.0, "Cu": 46.0, "Zr": 46.0}, "how_its_cells_were_made": "The learned potential PET-MAD-S 1.6 cooled 6 melts of about 100 atoms (starting temperature 2000 to 2400 K) at 23 to 26 K/ps, with its pressure corrected to DFT's, to 45% of their starting temperature, and then to 300 K in a few ps. VASP, in r²SCAN at one k-point, without spin, then relaxed each glass's atoms and volume at 0 K. So fast a quench leaves more disorder than a real glass has, and the composition may really crystallise or unmix.", "cell": "Number 1 of 6. One cell's values scatter about the glass's.", "atoms_in_the_cell": {"Al": 8, "Cu": 46, "Zr": 46}, "structure": {"method": "A learned potential's quench, relaxed in r²SCAN by VASP.", "cubic_cell_side_angstrom": 12.007, "positions_angstrom": {"Al": [[7.16, 10.25, 11.73], [1.95, 0.31, 3.83], [2.93, 7.5, 1.17], [2.28, 3.21, 0.41], [7.7, 5.38, 8.32], [4.97, 8.15, 2.72], [10.13, 5.25, 5.86], [4.79, 3.72, 4.78]], "Cu": [[6.47, 6.12, 3.15], [5.66, 6.06, 0.83], [1.47, 0.85, 1.42], [7.69, 0.71, 6.67], [2.73, 4.95, 5.0], [2.59, 6.87, 3.57], [0.67, 8.7, 8.35], [0.36, 5.23, 4.74], [11.44, 1.37, 3.17], [0.8, 6.78, 11.31], [8.56, 3.39, 0.35], [8.38, 5.42, 1.82], [9.4, 9.19, 3.51], [8.78, 10.87, 1.67], [6.08, 9.68, 7.43], [11.78, 2.45, 8.5], [11.0, 0.44, 0.82], [8.93, 7.33, 6.99], [6.22, 7.1, 7.04], [0.67, 8.44, 1.33], [7.48, 2.99, 10.06], [8.42, 10.2, 6.97], [0.03, 10.71, 9.53], [5.36, 1.69, 9.9], [5.46, 4.23, 9.81], [8.95, 6.61, 3.86], [11.44, 8.78, 10.99], [4.83, 6.32, 4.84], [4.91, 3.37, 0.05], [3.32, 0.86, 8.81], [4.19, 11.54, 4.37], [8.93, 8.32, 11.27], [3.57, 1.15, 11.58], [10.71, 4.67, 8.13], [9.9, 9.42, 8.79], [6.58, 10.88, 5.28], [10.35, 9.1, 1.17], [1.61, 6.47, 8.91], [0.59, 10.69, 0.22], [0.06, 11.77, 5.33], [9.62, 4.37, 10.26], [2.34, 10.78, 8.98], [5.61, 6.51, 9.42], [1.1, 0.64, 7.75], [8.7, 2.68, 4.92], [11.52, 6.83, 7.01]], "Zr": [[3.0, 3.24, 9.45], [1.88, 7.45, 6.13], [5.16, 8.29, 11.57], [11.23, 3.06, 0.83], [0.97, 5.48, 1.78], [6.39, 1.45, 4.5], [4.96, 11.95, 7.04], [10.52, 6.45, 0.65], [11.45, 7.48, 3.76], [1.12, 4.44, 7.18], [7.26, 8.37, 4.95], [4.1, 5.39, 7.36], [2.86, 2.01, 6.13], [10.94, 9.35, 6.1], [7.28, 4.97, 5.43], [4.76, 11.0, 10.27], [4.18, 1.55, 2.23], [8.99, 2.79, 7.65], [3.36, 10.69, 1.11], [7.76, 8.0, 1.68], [11.62, 10.77, 2.8], [3.87, 8.4, 8.5], [2.15, 8.96, 10.86], [10.49, 6.89, 9.46], [6.26, 10.83, 2.59], [0.98, 0.96, 10.69], [2.19, 9.39, 3.55], [6.8, 1.1, 0.09], [0.33, 4.28, 10.5], [7.39, 8.44, 9.22], [5.88, 2.91, 7.48], [9.85, 10.9, 11.07], [11.44, 2.27, 5.67], [1.5, 3.1, 3.41], [10.34, 4.19, 3.24], [2.19, 10.56, 6.41], [3.37, 5.78, 10.91], [4.45, 8.86, 5.47], [8.9, 1.39, 2.37], [6.67, 3.51, 2.26], [9.2, 11.66, 4.75], [7.61, 0.02, 9.2], [3.95, 4.89, 2.3], [7.62, 5.71, 11.21], [9.89, 1.73, 10.44], [10.46, 0.0, 7.81]]}}, "density": {"method": "The volume that VASP's r²SCAN gave after the learned potential's quench.", "known_error": "Against 31 measured amorphous metals it was 3% high on average, and its root-mean-square error in a change was 9%.", "g_per_cm3": 7.04}, "resistivity": {"method": "Calculated by the Kubo–Greenwood formula, in r²SCAN without spin, by our plane-wave PAW DFT code, at 500 eV on a shifted 3×3×3 mesh. The formula's delta function is broadened to a half-width of 0.1 eV at 1/e of its height. The conductivity is averaged over the axes. The structure is VASP's relaxed one, with no thermal motion, so the temperature enters only by the Fermi function. Spin–orbit coupling, localisation beyond the cell, and a real sample's impurities, voids and surfaces are left out.", "known_error": "It narrowly missed our bar on 93 measured amorphous metals with under 40% of Mn, Fe and Co. It was about 10% low on average, and the root-mean-square error of the logarithm was 26% (32% among films), against 53% for one constant. By a split made afterwards, the 71 that are based on transition metals give 21% against 28%, with 83% of clearly different pairs in the right order, where our bar is 85%. All ten that measure over 300 µΩ cm came out at 0.4 to 0.7 of that. Only one of the 93 held nitrogen, and none was a boride or phosphide of an early transition metal.", "at_300_k_microohm_cm": 171.0, "at_other_broadenings_microohm_cm": {"0.05 eV": 171.0, "0.2 eV": 172.0, "0.4 eV": 167.0}, "notes_on_the_results": {"cautions": ["Among the checked alloys that were calculated at 100 to 200 µΩ cm, one constant did as well as this method (22%), so a small difference from another such alloy may not be real."]}}, "density_of_states": {"method": "Our sums over the same levels, in r²SCAN without spin, by our plane-wave PAW DFT code, each broadened by exp(−x²/s²) with s = 0.15 eV, and counting both spins.", "known_error": "It wasn't checked against measurements. A measured Sommerfeld coefficient is larger than the bare one, by the electrons' coupling to vibrations and spins.", "at_the_fermi_level_per_ev_and_atom": 0.76}, "run_times": ["r²SCAN ground state and Kubo–Greenwood sums in our DFT code (100 atoms): 293 s on 16 vCPUs (AMD EPYC)."]}